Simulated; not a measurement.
{"formula": "TlPaNpO6", "space_group": "Imma", "property": "refractive index and optical absorption", "method": {"name": "r²SCAN by independent particles, moved to HSE06's gap, without excitons, local fields, phonons or spin–orbit coupling", "program": "dft", "known_error": "We have no test on magnets, and in our tests on 54 other crystals with direct gaps over 1.2 eV, it missed the refractive index measured below the gap by 3% on average."}, "notes": ["Spin–orbit coupling, which is left out, splits a partly filled f shell, and may change the gap and this spectrum markedly.", "The onsets share the error of HSE06's gap. We have no test on such magnets, and in our tests on four magnetic dioxides of actinides HSE06 missed the measured gap by 0.3 eV on average.", "The remaining notes are on the crystal's structure and ground state.", "Few compounds of Pa have been made, so a missing competing phase is likelier than usual.", "A partly filled 5f shell has several states in r²SCAN, and a calculation can end in one that is up to 0.1 eV per atom above the lowest, with another gap and another ranking of the magnetic orders.", "The ground state's moments on neptunium are the spins alone, without the orbital moments that spin–orbit coupling brings. The real moments on neptunium, and their order, may be quite different, or they may vanish.", "r²SCAN puts the filled 5f levels of neptunium too high and the empty ones too low, so the real gap may be much wider than r²SCAN's, as it was by 1.5 to 2 eV in our tests of three dioxides.", "With spin–orbit coupling a gap in r²SCAN is usually too narrow, so it needn't be nearer the real one than the gap without.", "r²SCAN can choose the wrong magnetic order, or give one to a crystal that really has none."], "caution": "The crystal's structure or ground state is in some doubt; see the notes after the results.", "values": {"refractive_index_at_long_wavelengths": 2.02, "electronic_permittivity": 4.09, "refractive_index_at_589_nm": 2.08, "refractive_index_at_589_nm_by_polarisation": {"along a": 2.1, "along b": 2.06, "along c": 2.1}, "birefringence_at_long_wavelengths": 0.035, "birefringence_at_589_nm": 0.042, "abbe_number": 23, "onset_of_direct_absorption_at_1_per_μm_eV": 4.36, "onset_above_band_gap_eV": 0.65, "onset_of_direct_absorption_at_10_per_μm_eV": 4.43, "direct_absorption_at_589_nm_per_μm": 0, "efficiency_of_an_ideal_solar_cell_0.5_μm_thick_by_direct_absorption_percent": 0.0}, "structure": {"cell": {"a": 7.904, "b": 7.923, "c": 11.296}, "sites": [["Tl", "4e", 0, 0.25, 0.6932], ["Pa", "4a", 0, 0, 0], ["Np", "4c", 0.25, 0.25, 0.25], ["O", "4e", 0, 0.25, 0.3072], ["O", "4e", 0, 0.25, 0.9225], ["O", "16j", 0.192, 0.0651, 0.1298]], "relaxed_in": "r²SCAN", "starting_structure": "a calculated one from the Alexandria database"}, "ground_state": {"method": "r²SCAN", "program": "dft", "energy_above_hull_meV_per_atom": 81, "magnetic_order": "antiferromagnetic"}, "notes_on_the_results": {"notes": ["Every transition is moved up by 1.75 eV, which makes the least direct gap 3.74 eV, as in HSE06. The band gap in HSE06 is 3.71 eV, and without phonons nothing is absorbed between the two.", "The transition across r²SCAN's least direct gap is forbidden or nearly so: its Kane energy 2|p|²/m is under 0.01 eV. The first transition at that point whose mean Kane energy is 1 eV or more lies 2.49 eV higher.", "Direct absorption that is under 1 per μm, but can still matter in a thick piece, begins at the least direct gap of 3.74 eV.", "The polarisations' onsets lie close together: their spread, from where one reaches 1 per μm to where all do, is 0.07 eV.", "Up to 11 eV, the mean ε₂, smoothed by 0.1 eV, has peaks of 3.0 at 4.7 eV and 5.8 at 7.9 eV.", "In a magnet one shift for all transitions is crude, and those within an ion's own shell, which colour many such crystals, are missing. With Tl, Pa and Np, spin–orbit coupling could lower the edge by anything from almost nothing to about 1.2 eV, and no value from this spectrum is corrected for that. If p, d or f levels of Tl, Pa and Np form a band edge, spin–orbit coupling mixes them, which can brighten a weak or forbidden transition, though not one that parity forbids. r²SCAN misplaces the f levels of Pa and Np, so the transitions from or to them are unreliable.", "The remaining notes are on the crystal's structure and ground state.", "The ground state's band edges weren't searched for again with spin–orbit coupling, so its gap with that may be too wide."]}, "run_times": {"this_property": ["HSE06 single point with band energies, 2 runs (36 atoms, 18 k-points, bands at 6 k-points, spin-polarised): 20 to 26 min each on 32 vCPUs (Intel Xeon).", "PBEsol+U single point, 2 runs (36 atoms, 4 k-points, spin-polarised): 68 to 96 s each on 4 vCPUs (Intel Xeon).", "PBEsol+U search for the lowest filling of the orbitals (36 atoms, 4 k-points, spin-polarised, light settings): 1.8 min on 4 vCPUs (Intel Xeon).", "r²SCAN single point with independent-particle optics, 2 runs (36 atoms, 64 k-points, spin-polarised): 88 s (1 k-point for the optics, 153 empty bands) and 60 min (232 empty bands, k·p interpolation between the k-points) on 16 vCPUs (Intel Xeon).", "Together these used 42 vCPU-hours."]}}